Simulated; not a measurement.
{"formula": "GaSnON", "space_group": "Pca2_1", "property": "one free layer's structure and bands, and the energy to peel it off the crystal", "method": {"name": "r²SCAN+rVV10, with HSE06 for the gap that is marked so", "program": "dft", "known_error": "In our tests its exfoliation energies lay within the wide scatter of measurements for three crystals and 35% under the one measurement for a fourth, the gaps of 11 monolayers were on average a fifth narrower than tunnelling spectra give on a substrate (which itself narrows them), and the ionisation energies of three dichalcogenides were within 0.15 eV of the usual values on a substrate, so that with the narrow gaps their affinities came out 0.4 to 0.6 eV too large, while wide-gap BN's ionisation energy was 1.5 eV too small. Those tests were all without HSE06."}, "notes": ["Here k is in the reciprocal vectors of the layer's cell.", "The layer's other figures leave out spin–orbit coupling.", "The layer was relaxed with about 14 Å of vacuum between its images, keeping its symmetry, and wasn't tested for distortions or unstable vibrations. Its cell is converged to about 0.3% by its stress, with any steps made between relaxations in fixed cells.", "The space group and the ground state are the bulk crystal's, as are the sizes of the errors in the later notes, though their warnings about the method hold for the layer too.", "The remaining notes are on the crystal's structure and ground state.", "The gap in r²SCAN+rVV10 is typically 20 to 30% too narrow, by our tests."], "caution": "Some of these results are doubtful; see the notes after them.", "values": {"exfoliation_energy_meV_per_Å2": 22.3, "exfoliation_energy_meV_per_atom": 40, "layer_band_gap_eV": 2.97, "layer_gap_is_direct": false, "layer_least_direct_gap_eV": 3.41, "layer_valence_top_at": "Γ", "layer_conduction_bottom_at": "a point near k = (0.42, 0.47)", "layer_band_gap_hse06_eV": 3.49, "layer_band_gap_with_spin_orbit_eV": 2.96, "layer_ionisation_energy_eV": 5.83, "layer_electron_affinity_eV": 2.86, "layer_magnetic_order": "none", "layer_thickness_between_outermost_nuclei_Å": 5.62, "layer_strain_when_freed_percent": {"least": -0.1, "greatest": 0.3}, "layer_spacing_in_the_crystal_Å": 8.76, "shortest_contact_between_layers_Å": 3.92}, "structure": {"free_layer": {"layer_group_in_its_standard_setting": "pb2_1a", "cell": {"a": 5.153, "b": 5.547, "gamma": 90.0}, "columns": ["element", "x", "y", "height_Å"], "atoms": [["Ga", 0.186, 0.4211, -0.702], ["Ga", 0.686, 0.0789, -0.702], ["Ga", 0.186, 0.9211, 0.702], ["Ga", 0.686, 0.5789, 0.702], ["Sn", 0.2003, 0.9556, -2.811], ["Sn", 0.7003, 0.5444, -2.811], ["Sn", 0.2003, 0.4556, 2.811], ["Sn", 0.7003, 0.0444, 2.811], ["O", 0.3134, 0.6039, -2.157], ["O", 0.8134, 0.8961, -2.157], ["O", 0.3134, 0.104, 2.157], ["O", 0.8134, 0.3961, 2.157], ["N", 0.3123, 0.0949, -0.842], ["N", 0.8123, 0.4051, -0.842], ["N", 0.3123, 0.5949, 0.842], ["N", 0.8123, 0.9051, 0.842]], "relaxed_in": "r²SCAN+rVV10"}, "bulk_crystal": {"cell": {"a": 5.531, "b": 8.757, "c": 5.156}, "sites": [["Ga", "4a", 0.0777, 0.0803, 0], ["Sn", "4a", 0.0429, 0.6787, 0.0132], ["O", "4a", 0.1057, 0.7534, 0.6279], ["N", "4a", 0.0955, 0.0962, 0.6267]], "relaxed_in": "r²SCAN+rVV10", "starting_structure": "a calculated one from the Open Quantum Materials Database"}}, "ground_state": {"method": "r²SCAN+rVV10", "program": "dft", "energy_above_hull_meV_per_atom": 76, "magnetic_order": "none"}, "notes_on_the_results": {"notes": ["Where the edges lie is less sure than the gap, since other valleys may come close.", "In HSE06, by the DFT code, at the same positions and without spin–orbit coupling, the layer's gap is 3.49 eV, indirect by 0.47 eV. The crystal's gap in HSE06 is 2.70 eV.", "In the DFT code's r²SCAN+rVV10, the layer's gap is 2.96 eV with spin–orbit coupling and 2.97 eV without.", "The shortest contact between the crystal's layers is Sn–O, which may be partly a chemical bond, unlike those in the van der Waals crystals of our tests."]}, "run_times": {"this_property": ["r²SCAN+rVV10 single point, 8 runs (16 atoms): from 16 s (12 k-points, cell with vacuum) to 26 s (80 k-points) on 4 vCPUs (AMD EPYC), summing to 3.0 min.", "r²SCAN+rVV10 relaxation in a fixed cell, 4 runs (16 atoms, 20 k-points, cell with vacuum): from 9 s to 14 s (both of those: 5 steps) on 16 vCPUs (AMD EPYC), summing to 46 s.", "r²SCAN+rVV10 single point with band energies, 6 runs (16 atoms, cell with vacuum): from 10 s (16 k-points, bands at 43 k-points) to 20 s (20 k-points, bands at 43 k-points) on 16 vCPUs (AMD EPYC), summing to 85 s.", "HSE06 single point with band energies (16 atoms, 18 k-points, bands at 3 k-points): 33 s on 32 vCPUs (AMD EPYC).", "HSE06 single point with band energies (16 atoms, 54 k-points, bands at 1 k-point): 22 s on 16 vCPUs (AMD EPYC).", "r²SCAN+rVV10+SOC single point with band energies (16 atoms, 12 k-points, bands at 15 k-points, cell with vacuum): 22 s on 16 vCPUs (AMD EPYC).", "Together these used 76 vCPU-minutes."]}}